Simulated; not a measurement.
{"material": "amorphous CaO on Si", "family": "amorphous insulators on silicon, germanium and other cubic channels", "design": {"channel": "Si", "host": "Ca", "guest": null, "share": 0.2, "nitrogen": 0}, "what": "one periodic stack of amorphous CaO and Si(001), with two interfaces", "formula": "Ca62O78Si88", "method": "A stack is periodic, with two abrupt interfaces on Si(001), and has no native oxide, interlayer, hydrogen or fixed charge. The insulator has just enough extra anions to take the electrons of the faces' cut bonds. The insulator was melted and quenched between the faces by the learned potential PET-MAD, with every mass set to 25 u, under restraints that keep the channel whole, its back bonds free of anions, the anions apart and the film unpolarised. Then r²SCAN relaxed it for up to about eight steps at one k-point, with the channel's inner planes held, and lined up the two sides by the potentials at their atoms. The insulator's edges are medians over 6 cells of the glass alone, which PET-MAD quenched and r²SCAN relaxed. They are from PBE0 with 1/ε∞ of exact exchange, in one snapshot of PET-MAD's zero-point and 300 K vibrations. The channel's edges are HSE06's at r²SCAN's lattice, with the valence edge raised as spin–orbit coupling raises r²SCAN's. The code is our DFT code, but for the channel's lattice and spin–orbit shift and the glass's ε∞, which are VASP's.", "check_against_measurements": {"summary": "This method failed its check, against internal photoemission from one group on 12 channels and photoemission from seven groups on silicon. Between channels, a change in the insulator's conduction edge over the channel's valence edge was 0.68 eV off (root mean square), where 0.5 was allowed and predicting no change gives 0.70. A change of insulator was 0.69 eV off for electrons, against 0.64, and 0.87 for holes, against 0.92. Without silica, both were about twice as far off as predicting no change. Against internal photoemission, the conduction edges of insulators other than silica lay 0.5 eV too low on silicon, on average, and 0.5 eV too high on germanium. Barriers for holes were 0.7 eV too high on average, and Al₂O₃'s and HfO₂'s on silicon 0.9 to 2.3 eV too high. Nine of the alloy channels weren't compared, SiGe among them. The channel's gap, which the barrier for electrons subtracts, is unchecked, as are the density, the permittivity and the bonds.", "properties": {}}, "caveats": ["The potential feels no long-range field, and it sets where the ions near the interface end up, and so the interface's dipole. Melting eight pairs again in r²SCAN moved their mean barriers by up to 0.7 eV, and the standard errors leave that out.", "A stack has a gap if r²SCAN gives it over 0.3 eV at its one k-point. The others are averaged in, and the mean is unsound if they are the majority.", "By our own rule, a cell is partly crystallised if its cations' strongest Bragg peak is over half a perfect crystal's. Glassy ones have 0.15 to 0.4 of it, and some lie between.", "The hybrid's gaps of these glasses can miss those of real films by about 2 eV either way. Silica's is 9.9 eV against a measured 8.9 (Afanas'ev and Stesmans, 2000)."], "this_stack": {"electron_barrier_ev": 1.378, "hole_barrier_ev": 2.273, "r2scan_gap_at_one_k_point_ev": 1.246}, "mean_of_all_stacks": {"electron_barrier_ev": 1.074, "hole_barrier_ev": 2.576, "percent_with_a_gap": 90.0}, "partly_crystallised": false, "strongest_bragg_peak_of_the_cations": 0.183, "mean_atom_of_the_channel_faces": {"bonds_to_insulator_anions": 2.0, "bonds_to_insulator_cations": 0.0, "bonds_along_the_face": 0.0, "share_with_under_four_bonds": 0.0}, "largest_force_left_ev_angstrom": 0.082, "quench_ps": 13.8, "structure_from_learned_potential": {"lattice_angstrom": [[10.88, 0.0, 0.0], [0.0, 10.88, 0.0], [0.0, 0.0, 35.427]], "sites_fractional": [["Si", 0.003, 0.9804, 0.3829], ["Si", 0.2628, 0.2792, 0.38], ["Si", 0.9835, 0.4856, 0.3832], ["Si", 0.2992, 0.7476, 0.3815], ["Si", 0.4772, 0.986, 0.3917], ["Si", 0.7882, 0.2606, 0.3869], ["Si", 0.4933, 0.471, 0.3827], ["Si", 0.7919, 0.767, 0.3839], ["Si", 0.1241, 0.3838, 0.3427], ["Si", 0.375, 0.1226, 0.3484], ["Si", 0.1393, 0.8613, 0.3463], ["Si", 0.3997, 0.6169, 0.3418], ["Si", 0.6367, 0.3607, 0.3475], ["Si", 0.8898, 0.1235, 0.3464], ["Si", 0.6326, 0.8823, 0.3521], ["Si", 0.8792, 0.6233, 0.3435], ["Si", 0.0033, 0.2517, 0.3063], ["Si", 0.2513, 0.0001, 0.3081], ["Si", 0.0048, 0.7496, 0.3067], ["Si", 0.2542, 0.5059, 0.3059], ["Si", 0.5016, 0.246, 0.3085], ["Si", 0.7519, 0.0032, 0.3094], ["Si", 0.5135, 0.7593, 0.3078], ["Si", 0.7475, 0.4981, 0.3076], ["Si", 0.125, 0.125, 0.2687], ["Si", 0.375, 0.375, 0.2687], ["Si", 0.125, 0.625, 0.2687], ["Si", 0.375, 0.875, 0.2687], ["Si", 0.625, 0.125, 0.2687], ["Si", 0.875, 0.375, 0.2687], ["Si", 0.625, 0.625, 0.2687], ["Si", 0.875, 0.875, 0.2687], ["Si", 0.0, 0.0, 0.2303], ["Si", 0.25, 0.25, 0.2303], ["Si", 0.0, 0.5, 0.2303], ["Si", 0.25, 0.75, 0.2303], ["Si", 0.5, 0.0, 0.2303], ["Si", 0.75, 0.25, 0.2303], ["Si", 0.5, 0.5, 0.2303], ["Si", 0.75, 0.75, 0.2303], ["Si", 0.125, 0.375, 0.1919], ["Si", 0.375, 0.125, 0.1919], ["Si", 0.125, 0.875, 0.1919], ["Si", 0.375, 0.625, 0.1919], ["Si", 0.625, 0.375, 0.1919], ["Si", 0.875, 0.125, 0.1919], ["Si", 0.625, 0.875, 0.1919], ["Si", 0.875, 0.625, 0.1919], ["Si", 0.0, 0.25, 0.1536], ["Si", 0.25, 0.0, 0.1536], ["Si", 0.0, 0.75, 0.1536], ["Si", 0.25, 0.5, 0.1536], ["Si", 0.5, 0.25, 0.1536], ["Si", 0.75, 0.0, 0.1536], ["Si", 0.5, 0.75, 0.1536], ["Si", 0.75, 0.5, 0.1536], ["Si", 0.125, 0.125, 0.1152], ["Si", 0.375, 0.375, 0.1152], ["Si", 0.125, 0.625, 0.1152], ["Si", 0.375, 0.875, 0.1152], ["Si", 0.625, 0.125, 0.1152], ["Si", 0.875, 0.375, 0.1152], ["Si", 0.625, 0.625, 0.1152], ["Si", 0.875, 0.875, 0.1152], ["Si", 0.9959, 0.0036, 0.0767], ["Si", 0.2478, 0.2519, 0.0773], ["Si", 0.9996, 0.5007, 0.0745], ["Si", 0.2475, 0.7517, 0.0758], ["Si", 0.4978, 0.0022, 0.076], ["Si", 0.7495, 0.2507, 0.0756], ["Si", 0.4979, 0.5037, 0.0782], ["Si", 0.7516, 0.7492, 0.0758], ["Si", 0.1291, 0.375, 0.0369], ["Si", 0.3703, 0.129, 0.0379], ["Si", 0.1199, 0.8801, 0.0378], ["Si", 0.3753, 0.6247, 0.0384], ["Si", 0.6241, 0.3849, 0.0398], ["Si", 0.8754, 0.1275, 0.0358], ["Si", 0.6266, 0.8795, 0.0382], ["Si", 0.8737, 0.6241, 0.0345], ["Si", 0.0214, 0.2373, 0.9977], ["Si", 0.2223, 0.0276, 0.999], ["Si", 0.9767, 0.7752, 0.9979], ["Si", 0.2736, 0.4793, 0.9983], ["Si", 0.4808, 0.2786, 0.0036], ["Si", 0.7664, 0.9816, 0.9972], ["Si", 0.5184, 0.7365, 0.0014], ["Si", 0.7196, 0.5248, 0.9966], ["O", 0.8586, 0.2165, 0.7008], ["Ca", 0.6682, 0.0991, 0.4921], ["Ca", 0.8202, 0.3121, 0.8346], ["Ca", 0.7872, 0.8063, 0.6158], ["O", 0.0028, 0.4967, 0.6507], ["O", 0.4832, 0.0373, 0.4345], ["Ca", 0.2593, 0.1594, 0.6276], ["Ca", 0.183, 0.4622, 0.6797], ["O", 0.162, 0.0228, 0.5712], ["O", 0.4291, 0.8684, 0.8152], ["O", 0.3817, 0.5605, 0.6601], ["O", 0.182, 0.2852, 0.5807], ["O", 0.818, 0.6112, 0.5751], ["O", 0.5405, 0.509, 0.4242], ["O", 0.7467, 0.2544, 0.7762], ["Ca", 0.7089, 0.5218, 0.8894], ["Ca", 0.1236, 0.8107, 0.4407], ["O", 0.8635, 0.8699, 0.9854], ["O", 0.5323, 0.4249, 0.75], ["Ca", 0.1882, 0.1068, 0.8005], ["O", 0.2482, 0.9005, 0.4833], ["Ca", 0.1073, 0.9668, 0.9087], ["Ca", 0.485, 0.4817, 0.5215], ["O", 0.37, 0.8642, 0.6373], ["Ca", 0.4578, 0.0622, 0.8388], ["O", 0.3786, 0.2216, 0.8022], ["O", 0.2346, 0.003, 0.7438], ["O", 0.0781, 0.7338, 0.8027], ["O", 0.5085, 0.0506, 0.5347], ["O", 0.6607, 0.8659, 0.4867], ["O", 0.447, 0.1765, 0.6033], ["O", 0.641, 0.7289, 0.8909], ["O", 0.9481, 0.4262, 0.7996], ["O", 0.9649, 0.2939, 0.9605], ["O", 0.5331, 0.4589, 0.5824], ["Ca", 0.1651, 0.8698, 0.6116], ["O", 0.7045, 0.9848, 0.6334], ["Ca", 0.2584, 0.0857, 0.4494], ["Ca", 0.3129, 0.1426, 0.5475], ["Ca", 0.827, 0.781, 0.9171], ["O", 0.1168, 0.1252, 0.985], ["Ca", 0.9483, 0.6755, 0.6834], ["Ca", 0.5911, 0.686, 0.4555], ["Ca", 0.9102, 0.5907, 0.471], ["O", 0.5907, 0.7613, 0.5927], ["Ca", 0.6258, 0.8167, 0.8333], ["O", 0.8842, 0.0626, 0.4956], ["O", 0.987, 0.782, 0.6274], ["Ca", 0.1414, 0.3653, 0.5246], ["Ca", 0.5098, 0.2928, 0.909], ["O", 0.0354, 0.746, 0.9565], ["Ca", 0.9775, 0.2123, 0.4639], ["O", 0.3833, 0.866, 0.395], ["O", 0.3064, 0.2721, 0.6792], ["O", 0.6335, 0.3046, 0.5118], ["Ca", 0.5849, 0.8811, 0.6763], ["O", 0.4583, 0.7891, 0.9627], ["Ca", 0.7467, 0.4606, 0.7655], ["Ca", 0.403, 0.6734, 0.6026], ["Ca", 0.0206, 0.6084, 0.5969], ["Ca", 0.6828, 0.3903, 0.4575], ["O", 0.8708, 0.6028, 0.7418], ["O", 0.1672, 0.9801, 0.8497], ["O", 0.7979, 0.8167, 0.7991], ["Ca", 0.7632, 0.7761, 0.7379], ["O", 0.2688, 0.9699, 0.9592], ["Ca", 0.7667, 0.2628, 0.9534], ["Ca", 0.7183, 0.0634, 0.8893], ["Ca", 0.3168, 0.7396, 0.6881], ["O", 0.0401, 0.5471, 0.4207], ["Ca", 0.8036, 0.4269, 0.5412], ["Ca", 0.0108, 0.1737, 0.5897], ["Ca", 0.9636, 0.9185, 0.8295], ["Ca", 0.4394, 0.9321, 0.7548], ["O", 0.712, 0.7029, 0.67], ["O", 0.3797, 0.3771, 0.9855], ["Ca", 0.2475, 0.7962, 0.8372], ["O", 0.4932, 0.4717, 0.8792], ["Ca", 0.8786, 0.0296, 0.6722], ["Ca", 0.6172, 0.2469, 0.5748], ["Ca", 0.4538, 0.6552, 0.9059], ["Ca", 0.1482, 0.1523, 0.7049], ["Ca", 0.2511, 0.7577, 0.9623], ["Ca", 0.4531, 0.366, 0.6383], ["Ca", 0.4583, 0.9039, 0.4944], ["O", 0.2109, 0.6926, 0.5763], ["O", 0.8269, 0.2913, 0.5902], ["O", 0.4885, 0.7632, 0.7207], ["O", 0.7203, 0.2771, 0.8918], ["Ca", 0.7623, 0.0416, 0.778], ["O", 0.1968, 0.2623, 0.4205], ["Ca", 0.8519, 0.3527, 0.6527], ["O", 0.3701, 0.3844, 0.3911], ["O", 0.9053, 0.6199, 0.8848], ["O", 0.9093, 0.9471, 0.8903], ["O", 0.0664, 0.1031, 0.6485], ["Ca", 0.0681, 0.5453, 0.7623], ["O", 0.9811, 0.0841, 0.7889], ["O", 0.6195, 0.0166, 0.7284], ["Ca", 0.0836, 0.5929, 0.913], ["O", 0.7076, 0.4909, 0.8256], ["Ca", 0.6697, 0.719, 0.5363], ["Ca", 0.4896, 0.0091, 0.9526], ["O", 0.1439, 0.6631, 0.7128], ["O", 0.7524, 0.212, 0.4287], ["O", 0.9162, 0.8802, 0.7133], ["O", 0.063, 0.0176, 0.4235], ["Ca", 0.3548, 0.3127, 0.7444], ["O", 0.2457, 0.7282, 0.8988], ["O", 0.9537, 0.3998, 0.497], ["O", 0.998, 0.7722, 0.4862], ["O", 0.6201, 0.6352, 0.9876], ["Ca", 0.2571, 0.6939, 0.5154], ["O", 0.7716, 0.7057, 0.4248], ["Ca", 0.0827, 0.8487, 0.7474], ["Ca", 0.5185, 0.3999, 0.8172], ["O", 0.1434, 0.3464, 0.7372], ["O", 0.2263, 0.5466, 0.9609], ["Ca", 0.5221, 0.9697, 0.5971], ["O", 0.6445, 0.4018, 0.6653], ["O", 0.7462, 0.4682, 0.9559], ["O", 0.8949, 0.8773, 0.3957], ["O", 0.55, 0.2194, 0.9679], ["O", 0.2805, 0.4894, 0.4989], ["Ca", 0.5538, 0.5672, 0.7011], ["Ca", 0.8442, 0.8907, 0.4635], ["Ca", 0.658, 0.2289, 0.7172], ["Ca", 0.8904, 0.6287, 0.8208], ["O", 0.66, 0.0237, 0.8319], ["O", 0.8824, 0.3788, 0.398], ["O", 0.7119, 0.0288, 0.9573], ["Ca", 0.2371, 0.4787, 0.4385], ["O", 0.7063, 0.5598, 0.4929], ["O", 0.163, 0.1717, 0.4981], ["Ca", 0.0763, 0.9753, 0.516], ["Ca", 0.9517, 0.265, 0.7576], ["Ca", 0.6717, 0.5632, 0.6187], ["O", 0.2664, 0.6775, 0.4203], ["O", 0.466, 0.6943, 0.5116], ["O", 0.5016, 0.0914, 0.8981]]}, "structure_after_r2scan": {"lattice_angstrom": [[10.88, 0.0, 0.0], [0.0, 10.88, 0.0], [0.0, 0.0, 35.427]], "sites_fractional": [["Si", 0.9949, 0.9752, 0.3833], ["Si", 0.2599, 0.2743, 0.3794], ["Si", 0.9808, 0.4847, 0.3831], ["Si", 0.2955, 0.7465, 0.3822], ["Si", 0.4745, 0.9828, 0.3923], ["Si", 0.7848, 0.2611, 0.386], ["Si", 0.4878, 0.4679, 0.3823], ["Si", 0.7835, 0.7625, 0.3834], ["Si", 0.1225, 0.382, 0.3428], ["Si", 0.3738, 0.1186, 0.3485], ["Si", 0.1363, 0.8605, 0.347], ["Si", 0.3963, 0.6171, 0.3421], ["Si", 0.6337, 0.3606, 0.3472], ["Si", 0.8869, 0.1216, 0.3465], ["Si", 0.6293, 0.8818, 0.3521], ["Si", 0.8764, 0.6217, 0.3434], ["Si", 0.0016, 0.2503, 0.3063], ["Si", 0.2495, 0.9978, 0.3081], ["Si", 0.0033, 0.7483, 0.3068], ["Si", 0.2526, 0.5044, 0.306], ["Si", 0.4996, 0.2444, 0.3084], ["Si", 0.7504, 0.0016, 0.3091], ["Si", 0.5114, 0.7582, 0.3077], ["Si", 0.7462, 0.4966, 0.3072], ["Si", 0.125, 0.125, 0.2687], ["Si", 0.375, 0.375, 0.2687], ["Si", 0.125, 0.625, 0.2687], ["Si", 0.375, 0.875, 0.2687], ["Si", 0.625, 0.125, 0.2687], ["Si", 0.875, 0.375, 0.2687], ["Si", 0.625, 0.625, 0.2687], ["Si", 0.875, 0.875, 0.2687], ["Si", 0.0, 0.0, 0.2303], ["Si", 0.25, 0.25, 0.2303], ["Si", 0.0, 0.5, 0.2303], ["Si", 0.25, 0.75, 0.2303], ["Si", 0.5, 0.0, 0.2303], ["Si", 0.75, 0.25, 0.2303], ["Si", 0.5, 0.5, 0.2303], ["Si", 0.75, 0.75, 0.2303], ["Si", 0.125, 0.375, 0.1919], ["Si", 0.375, 0.125, 0.1919], ["Si", 0.125, 0.875, 0.1919], ["Si", 0.375, 0.625, 0.1919], ["Si", 0.625, 0.375, 0.1919], ["Si", 0.875, 0.125, 0.1919], ["Si", 0.625, 0.875, 0.1919], ["Si", 0.875, 0.625, 0.1919], ["Si", 0.0, 0.25, 0.1536], ["Si", 0.25, 0.0, 0.1536], ["Si", 0.0, 0.75, 0.1536], ["Si", 0.25, 0.5, 0.1536], ["Si", 0.5, 0.25, 0.1536], ["Si", 0.75, 0.0, 0.1536], ["Si", 0.5, 0.75, 0.1536], ["Si", 0.75, 0.5, 0.1536], ["Si", 0.125, 0.125, 0.1152], ["Si", 0.375, 0.375, 0.1152], ["Si", 0.125, 0.625, 0.1152], ["Si", 0.375, 0.875, 0.1152], ["Si", 0.625, 0.125, 0.1152], ["Si", 0.875, 0.375, 0.1152], ["Si", 0.625, 0.625, 0.1152], ["Si", 0.875, 0.875, 0.1152], ["Si", 0.9951, 0.0037, 0.0768], ["Si", 0.245, 0.2535, 0.0771], ["Si", 0.9975, 0.5019, 0.0749], ["Si", 0.2463, 0.7524, 0.0761], ["Si", 0.4957, 0.0037, 0.0763], ["Si", 0.7474, 0.2522, 0.0759], ["Si", 0.4969, 0.5042, 0.0783], ["Si", 0.7493, 0.7504, 0.0762], ["Si", 0.1228, 0.3754, 0.0369], ["Si", 0.367, 0.1287, 0.0381], ["Si", 0.1176, 0.8781, 0.0378], ["Si", 0.3712, 0.6239, 0.0391], ["Si", 0.6211, 0.3842, 0.0395], ["Si", 0.8707, 0.1265, 0.0368], ["Si", 0.6215, 0.8787, 0.0389], ["Si", 0.8698, 0.6248, 0.0351], ["Si", 0.0143, 0.2351, 0.9983], ["Si", 0.2182, 0.0264, 0.9995], ["Si", 0.9709, 0.7754, 0.9983], ["Si", 0.2669, 0.4818, 0.9992], ["Si", 0.4743, 0.28, 0.0036], ["Si", 0.7605, 0.9819, 0.9986], ["Si", 0.512, 0.7361, 0.0022], ["Si", 0.7159, 0.5272, 0.9972], ["O", 0.8683, 0.1949, 0.6958], ["Ca", 0.6414, 0.0869, 0.4907], ["Ca", 0.7896, 0.2963, 0.8309], ["Ca", 0.7607, 0.7937, 0.6172], ["O", 0.9835, 0.4915, 0.6516], ["O", 0.4809, 0.0349, 0.4352], ["Ca", 0.2532, 0.1439, 0.6292], ["Ca", 0.1645, 0.456, 0.6806], ["O", 0.133, 0.0081, 0.5676], ["O", 0.4145, 0.88, 0.8163], ["O", 0.3624, 0.5566, 0.6584], ["O", 0.1692, 0.2667, 0.5804], ["O", 0.7952, 0.6019, 0.5776], ["O", 0.5299, 0.5014, 0.4248], ["O", 0.7274, 0.2487, 0.7672], ["Ca", 0.7, 0.5152, 0.8889], ["Ca", 0.1043, 0.795, 0.4391], ["O", 0.8596, 0.8726, 0.9863], ["O", 0.4928, 0.4485, 0.7542], ["Ca", 0.1642, 0.1149, 0.8027], ["O", 0.2291, 0.8889, 0.482], ["Ca", 0.0799, 0.0032, 0.9107], ["Ca", 0.4624, 0.4688, 0.5219], ["O", 0.3441, 0.8637, 0.6351], ["Ca", 0.4509, 0.075, 0.8374], ["O", 0.3565, 0.2345, 0.8056], ["O", 0.2112, 0.0081, 0.7465], ["O", 0.0616, 0.7366, 0.805], ["O", 0.4841, 0.0377, 0.5345], ["O", 0.6397, 0.8517, 0.4874], ["O", 0.4375, 0.1652, 0.6054], ["O", 0.632, 0.7292, 0.891], ["O", 0.9279, 0.4163, 0.8007], ["O", 0.9584, 0.2828, 0.9596], ["O", 0.5209, 0.4437, 0.5822], ["Ca", 0.1364, 0.8726, 0.6127], ["O", 0.6871, 0.975, 0.635], ["Ca", 0.2421, 0.0772, 0.4488], ["Ca", 0.2873, 0.1267, 0.5466], ["Ca", 0.8181, 0.7764, 0.9176], ["O", 0.1122, 0.1246, 0.9864], ["Ca", 0.9251, 0.6662, 0.6862], ["Ca", 0.5754, 0.6763, 0.4557], ["Ca", 0.8925, 0.5797, 0.4705], ["O", 0.5676, 0.7516, 0.594], ["Ca", 0.6102, 0.8298, 0.8359], ["O", 0.8594, 0.0511, 0.4941], ["O", 0.9594, 0.7826, 0.631], ["Ca", 0.1204, 0.3534, 0.5247], ["Ca", 0.4989, 0.2903, 0.9085], ["O", 0.0241, 0.7408, 0.9568], ["Ca", 0.9541, 0.2021, 0.4639], ["O", 0.3827, 0.8613, 0.397], ["O", 0.2854, 0.2673, 0.679], ["O", 0.6118, 0.2929, 0.5112], ["Ca", 0.5636, 0.8726, 0.6771], ["O", 0.4489, 0.7895, 0.9641], ["Ca", 0.7114, 0.4536, 0.7635], ["Ca", 0.376, 0.6723, 0.6018], ["Ca", 0.9971, 0.6084, 0.5989], ["Ca", 0.6672, 0.3802, 0.4583], ["O", 0.8494, 0.5977, 0.7455], ["O", 0.1437, 0.9889, 0.8527], ["O", 0.7782, 0.8169, 0.8011], ["Ca", 0.744, 0.7727, 0.7402], ["O", 0.2615, 0.9731, 0.9588], ["Ca", 0.7575, 0.2662, 0.9543], ["Ca", 0.7082, 0.0656, 0.8913], ["Ca", 0.2878, 0.7359, 0.6853], ["O", 0.0327, 0.5471, 0.4214], ["Ca", 0.7827, 0.4192, 0.5421], ["Ca", 0.999, 0.1575, 0.5898], ["Ca", 0.9457, 0.9174, 0.8314], ["Ca", 0.4146, 0.9275, 0.7546], ["O", 0.689, 0.695, 0.6727], ["O", 0.3726, 0.3793, 0.9865], ["Ca", 0.2312, 0.807, 0.8401], ["O", 0.481, 0.4729, 0.8823], ["Ca", 0.8784, 0.9994, 0.6689], ["Ca", 0.6009, 0.2358, 0.5744], ["Ca", 0.4465, 0.6549, 0.9073], ["Ca", 0.1214, 0.1476, 0.7041], ["Ca", 0.2393, 0.7616, 0.9591], ["Ca", 0.4356, 0.3574, 0.6384], ["Ca", 0.4363, 0.8885, 0.4948], ["O", 0.1832, 0.6869, 0.577], ["O", 0.8138, 0.2787, 0.5896], ["O", 0.4526, 0.7615, 0.7191], ["O", 0.7092, 0.2781, 0.8931], ["Ca", 0.7491, 0.037, 0.7772], ["O", 0.1951, 0.2566, 0.4201], ["Ca", 0.8382, 0.3432, 0.6506], ["O", 0.3656, 0.3805, 0.3901], ["O", 0.8939, 0.6186, 0.8843], ["O", 0.8924, 0.9508, 0.8924], ["O", 0.0672, 0.0673, 0.6468], ["Ca", 0.05, 0.5376, 0.7641], ["O", 0.956, 0.0912, 0.7927], ["O", 0.6029, 0.0003, 0.729], ["Ca", 0.0744, 0.5905, 0.9119], ["O", 0.6831, 0.4781, 0.8251], ["Ca", 0.6452, 0.7061, 0.5374], ["Ca", 0.4804, 0.0091, 0.9529], ["O", 0.1225, 0.6561, 0.7138], ["O", 0.7479, 0.2117, 0.4277], ["O", 0.9002, 0.8702, 0.7163], ["O", 0.0514, 0.012, 0.4243], ["Ca", 0.3373, 0.3099, 0.7455], ["O", 0.2416, 0.7177, 0.8978], ["O", 0.9312, 0.3901, 0.4972], ["O", 0.98, 0.7611, 0.486], ["O", 0.6166, 0.6378, 0.9881], ["Ca", 0.2311, 0.6837, 0.5161], ["O", 0.7558, 0.7011, 0.4241], ["Ca", 0.0688, 0.8411, 0.7489], ["Ca", 0.4817, 0.4219, 0.8193], ["O", 0.1259, 0.3453, 0.7381], ["O", 0.2163, 0.5491, 0.9622], ["Ca", 0.5041, 0.9616, 0.5973], ["O", 0.6281, 0.387, 0.6671], ["O", 0.7451, 0.4717, 0.9564], ["O", 0.8891, 0.8697, 0.3962], ["O", 0.5404, 0.2216, 0.9672], ["O", 0.2585, 0.4794, 0.4992], ["Ca", 0.5224, 0.5682, 0.7024], ["Ca", 0.8225, 0.8776, 0.4637], ["Ca", 0.6607, 0.1983, 0.7085], ["Ca", 0.8693, 0.6224, 0.8199], ["O", 0.6548, 0.0399, 0.8324], ["O", 0.8801, 0.3776, 0.3973], ["O", 0.7033, 0.0315, 0.9594], ["Ca", 0.2291, 0.4721, 0.438], ["O", 0.6892, 0.5512, 0.4935], ["O", 0.1429, 0.1624, 0.4972], ["Ca", 0.0544, 0.9638, 0.5126], ["Ca", 0.934, 0.264, 0.7565], ["Ca", 0.6457, 0.5538, 0.6206], ["O", 0.2601, 0.673, 0.4203], ["O", 0.4431, 0.6821, 0.5135], ["O", 0.4915, 0.0882, 0.8979]]}, "definitions": "The barrier for holes is the channel's valence edge less the insulator's, and that for electrons is the insulator's conduction edge less the channel's. By our own rule, the glass's valence edge passes over one filled level for every 20 anions, which in oxides usually puts it 0.2 to 0.7 eV under the highest, and with nitrogen can put it further. Its conduction edge passes over up to as many empty levels that are spread over fewer than ten atoms.", "run_times": ["r²SCAN and HSE06 on the channel's crystal in our DFT code (8 atoms): 26 s on 16 vCPUs (Intel Xeon).", "melt, quench and vibrations of the glass with PET-MAD, 6 runs (112 atoms): 1,870 to 2,284 s each on 4 vCPUs (AMD EPYC).", "r²SCAN relaxation of the glass in our DFT code, 6 runs (112 atoms): 133 to 741 s each on 16 vCPUs (AMD EPYC).", "levels of the glass in our DFT code, once with HSE06 and twice with dielectric-dependent PBE0, 6 runs (112 atoms): 326 to 710 s each on 16 vCPUs (AMD EPYC, Intel Xeon).", "melt and quench of the insulator on the channel with PET-MAD, 10 runs (228 atoms): 492 to 1,192 s each on 16 vCPUs (AMD EPYC, Intel Xeon).", "r²SCAN relaxation of the stack in our DFT code, 10 runs (228 atoms): 151 to 983 s each on 16 vCPUs (AMD EPYC, Intel Xeon)."]}